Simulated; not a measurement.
{"formula": "WTe1.5Se0.5", "space_group": "P6_3/mmc", "property": "random alloy", "of": {"alloy": "W(Te1-xSex)2", "x": 0.25}, "method": {"name": "r²SCAN+rVV10 on a special quasirandom cell of 90 atoms, at 0 K and without the entropy of mixing; the gap is HSE06's without spin–orbit coupling, self-consistent on one k-point, plus what a dense mesh adds in the end members, and with degenerate band edges averaged", "program": "The DFT code, and icet 4.0 for the arrangement", "known_error": "In our tests on 150 semiconductors to which it gave 1 to 4 eV, HSE06 missed the measured gap by 0.3 eV on average, and was up to about 1 eV too narrow in ionic ones; in 15 alloys, mostly of tetrahedral semiconductors, its bowing was 0.2 eV off on average."}, "notes": ["The gap with spin–orbit coupling is HSE06's, less the 0.19 eV that the coupling takes from the end members' gaps in r²SCAN+rVV10, in proportion.", "The distances are means over each shared site's 3 nearest atoms.", "The formation energy is relative to bcc W, trigonal Te and trigonal Se.", "Coordinates of k are in the reciprocal axes of the conventional cell."], "values": {"band_gap_eV": 1.32, "band_gap_with_spin_orbit_eV": 1.13, "gap_type": "indirect", "valence_top_at": "K", "conduction_bottom_at": "near k = (0.2, 0.19, 0)", "least_direct_gap_eV": 1.48, "bowing_at_this_x_eV": 0.23, "end_members_gaps_in_this_structure_eV": {"WTe2": 1.24, "WSe2": 1.53}, "mixing_energy_meV_per_atom": 13.3, "interaction_parameter_eV_per_shared_site": 0.106, "formation_energy_eV_per_atom": -0.203, "density_g_per_cm3": 9.34, "volume_Å3_per_atom": 24.59, "volume_above_vegards_law_percent": 0.9, "mean_nearest_neighbour_distances_Å": {"W–Te": 2.72, "W–Se": 2.54}}, "structure": {"cell": {"a": 3.475, "c": 14.105}, "sites": [["W", "2c", "1/3", "2/3", 0.25], [{"Te": 0.75, "Se": 0.25}, "4f", "1/3", "2/3", 0.6247]], "relaxed_in": "r²SCAN+rVV10", "starting_structure": "one between the relaxed WTe2 and WSe2, both begun in the structure of WTe2, which is a calculated one from the Materials Project"}, "ground_state": {"method": "r²SCAN+rVV10", "program": "dft", "energy_above_hull_meV_per_atom": 36}, "notes_on_the_results": {"notes": ["The bowing is of the gap from K to near k = (0.2, 0.19, 0), which is 1.24 eV in WTe2 and 1.73 in WSe2.", "Among measured and predicted phases the hull is of WTe2 (Pmn2_1) and WSe2 (P6_3/mmc), and lies 23 meV per atom below the end members in this structure, from which the mixing energy is taken.", "The structure is the supercell's average, in WTe2's symmetry, and the atoms lie up to 0.22 Å from its sites. A learned potential took the relaxation's first steps, and DFT finished it.", "Another structure of this formula, one from OQMD in space group Pm, lies 19 meV per atom below the crystal. That structure has a formation energy of −0.222 eV per atom and 25.5 Å³ per atom, and is listed with 6 atoms in its primitive cell. On its own mesh of k-points, that structure's gap is zero in r²SCAN+rVV10."]}, "run_times": {"this_property": ["r²SCAN+rVV10 single point, 2 runs (6 atoms): 9 s (72 k-points) and 11 s (98 k-points, spin-polarised) on 4 vCPUs (AMD EPYC).", "r²SCAN+rVV10 relaxation, 2 runs (6 atoms): 14 s (363 k-points, 4 steps) and 15 s (98 k-points, 7 steps) on 4 vCPUs (AMD EPYC).", "r²SCAN+rVV10 single point with band energies, 3 runs (6 atoms, 98 k-points): from 8 s (bands at 14 k-points) to 13 s (bands at 53 k-points) on 4 vCPUs (AMD EPYC), summing to 31 s.", "r²SCAN+rVV10+SOC single point with band energies (6 atoms, 72 k-points, bands at 9 k-points): 20 s on 4 vCPUs (AMD EPYC).", "r²SCAN+rVV10+SOC single point with band energies (6 atoms, 72 k-points, with a search for the band edges over many further k-points): 5 s on 16 vCPUs (AMD EPYC).", "The learned potential PET-MAD, first guess at the structure, which DFT may not use (6 atoms): 9 s on 4 vCPUs (AMD EPYC).", "r²SCAN+rVV10 single point, 3 runs (6 atoms): from 10 s (98 k-points, spin-polarised) to 12 s (120 k-points) on 4 vCPUs (Intel Xeon), summing to 33 s.", "r²SCAN+rVV10 relaxation, 3 runs (6 atoms): from 8 s (98 k-points, 2 steps) to 15 s (98 k-points, 7 steps) on 4 vCPUs (Intel Xeon), summing to 34 s.", "r²SCAN+rVV10 relaxation (90 atoms, 2×2×2 k-mesh, 7 steps): 4.6 min on 16 vCPUs (Intel Xeon).", "r²SCAN+rVV10 single point with band energies, 4 runs (6 atoms): from 6 s (15 k-points, bands at 3 k-points) to 10 s (98 k-points, bands at 70 k-points) on 4 vCPUs (Intel Xeon), summing to 29 s.", "r²SCAN+rVV10 single point with band energies (90 atoms, 1 k-point, bands at 8 k-points): 2.0 min on 16 vCPUs (Intel Xeon).", "The learned potential PET-MAD, relaxations of the shaken end members, with the choice of their supercell (90 atoms): 34 s on 4 vCPUs (AMD EPYC).", "HSE06 single point with band energies, 4 runs (6 atoms, bands at 3 k-points): from 21 s to 29 s (both of those: 15 k-points) on 16 vCPUs (Intel Xeon), summing to 1.8 min.", "icet and the learned potential PET-MAD, search for a special quasirandom structure, and its relaxation to start DFT from (90 atoms): 44 s on 4 vCPUs (Intel Xeon).", "r²SCAN+rVV10+SOC single point with band energies, 2 runs (6 atoms, 15 k-points, bands at 3 k-points): 13 to 14 s each on 4 vCPUs (Intel Xeon).", "HSE06 single point with unfolded bands (90 atoms, 1 k-point, bands at 3 k-points): 56 min on 32 vCPUs (Intel Xeon).", "Together these used 32 vCPU-hours.", "Of these, the runs added for a random alloy's supercell (methods run: r²SCAN+rVV10, a learned potential, HSE06, r²SCAN+rVV10+SOC) used 32 vCPU-hours.", "A calculation may also rest on runs that weren't added for it.", "Its runs, timed or not, include those on its pure end members."]}}